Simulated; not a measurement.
{"formula": "C2H6N4O4PRb", "space_group": "Fdd2", "property": "lattice thermal conductivity", "of": {"temperature_K": 600}, "method": {"name": "the phonons' Boltzmann equation with three-phonon, four-phonon and isotope scattering, and wave-like tunnelling between branches, on forces from r²SCAN+rVV10", "program": "The DFT code, phono3py 4.13 and FourPhonon 1.3, with our own scripts for the force constants", "known_error": "In our tests near 300 K, some in PBEsol, crystals that were too anharmonic for this method or had imaginary modes came out at 0.3 to 4 times the measured value."}, "notes": ["The crystal is taken as perfectly ordered, and any mixing of its elements on one kind of site, as in a solid solution, would usually lower the conductivity, and greatly if their masses differ widely.", "An element's sites are numbered in the order in which the structure lists them.", "Wavevectors q are in the reciprocal axes of the conventional cell.", "The remaining notes are on the crystal's structure and ground state.", "The gap in r²SCAN+rVV10 is typically 20 to 30% too narrow, by our tests."], "caution": "Some of these results are doubtful; see the notes after them.", "structure": {"cell": {"a": 10.609, "b": 12.538, "c": 11.061}, "sites": [["Rb", "8a", 0, 0, -0.0008], ["C", "16b", 0.0845, 0.1375, 0.7157], ["P", "8a", 0, 0, 0.3196], ["O", "16b", 0.0129, 0.3608, 0.2801], ["O", "16b", 0.0295, 0.1008, 0.253], ["N", "16b", 0.0984, 0.2978, 0.9512], ["N", "16b", 0.1247, 0.229, 0.6607], ["H", "16b", 0.0312, 0.2929, 0.8866], ["H", "16b", 0.0715, 0.2941, 0.6839], ["H", "16b", 0.1113, 0.4792, 0.2317]], "relaxed_in": "r²SCAN+rVV10", "starting_structure": "a calculated one from the Materials Project"}, "values": {"conductivity_W_per_m_K": null}, "ground_state": {"method": "r²SCAN+rVV10", "program": "dft", "energy_above_hull_meV_per_atom": 21, "magnetic_order": "none"}, "notes_on_the_results": {"notes": ["The conductivity isn't settled, since the calculation gives its phonons a mean width of 24.3% of their frequencies, counting none as over 100%, which is too wide for the method, whose limit is 8%. That width may be the method's error, since the crystal has stiff bonds, with phonons up to 3563 cm⁻¹, and where such bonds swing, as in a molecular ion, this method can overstate four-phonon scattering. Without four-phonon scattering, whose calculated rates are unsure once they are so high, the mean width would be 5.1%. The fitted force constants give no imaginary phonon.", "The solution itself came to 1.37 W/(m K), as a mean over directions. That and the figures below may be far off, and count as no values. In our tests, crystals that were too anharmonic mostly came out at 0.4 to 0.9 times their measured conductivities, but CuI at 4 times. The force constants were fitted to the forces in 70 randomly displaced supercells, with Born charges found by perturbation theory with r²SCAN.", "By direction, the solution came to 1.45 W/(m K) along a, 1.58 along b and 1.07 along c.", "The heat capacity is 2.77 MJ/(m³ K). In displacements as large as classical thermal motion's, the cubic forces are 19% of the harmonic ones. The strongest bonds set that figure, which says little of a loosely held atom. Over all the modes, most of which carry little heat, the phonons' widths are on average 24.3% of their frequencies, and would be 5.1% without four-phonon scattering. Four-phonon collisions make 33% of the scattering of those that carry the heat.", "Half of the heat is carried by phonons below 43 cm⁻¹, and nine tenths below 107, in a spectrum that reaches 3563 and whose widest gap runs from 1726 to 3288. Half is carried by free paths of over 4.4 nm, in modes that hold 0.41% of the heat capacity. Half is carried by phonons that are faster than 2.3 km/s, and half by those that live longer than 1.8 ps. These medians follow whichever modes still carry the heat, so more scattering can raise them.", "By frequency, in steps of 25 cm⁻¹ from zero, the shares of the heat are 16, 46, 21, 6, 3, 2, 1, 0, 0 and 0%, with 5% above 250. By branch, counted from the lowest at each wavevector, the first 6 carry 25, 25, 29, 1, 2 and 2%, and the other 102 together 17%.", "These are the 8 modes with the largest shares of the heat on this mesh of 180 wavevectors, each with its number of equivalent wavevectors, its frequency, speed and lifetime, and their joint share: branch 3 at q = (0, 1/3, 0), ×2, 43 cm⁻¹, 4.0 km/s, 3.5 ps, 5.8%; branch 3 at q = (1/5, 0, 0), ×2, 27 cm⁻¹, 4.2 km/s, 4.8 ps, 5.3%; branch 3 at q = (1/5, 0, 1/3), ×4, 50 cm⁻¹, 3.7 km/s, 1.9 ps, 5.0%; branch 1 at q = (1/5, 0, 0), ×2, 15 cm⁻¹, 2.4 km/s, 13 ps, 4.7%; branch 2 at q = (1/5, 1/3, 0), ×4, 29 cm⁻¹, 2.5 km/s, 3.5 ps, 3.5%; branch 3 at q = (0, 0, 1/3), ×2, 41 cm⁻¹, 3.9 km/s, 2.0 ps, 3.5%; branch 2 at q = (0, 0, 1/3), ×2, 24 cm⁻¹, 2.3 km/s, 4.8 ps, 2.9%; branch 3 at q = (1/5, 1/3, 0), ×4, 51 cm⁻¹, 3.6 km/s, 1.3 ps, 2.8%. The modes nearest Γ also stand for the longer waves that the mesh misses, so their shares, and those of the lowest frequencies, depend on the mesh. The four-phonon rates are sampled at random, so the lifetime and share of a mode that is scattered mostly that way can be far off.", "It would be 11% higher without four-phonon scattering, the same with one isotope of each element, and the same by relaxation times. Tunnelling between modes gives 83% of it, or 1.1 W/(m K), which is left out of the shares of the heat above. Our own correction for the longest sound waves, which phono3py's mesh samples poorly, gives 3% of the conductivity. In grains of 100 nm, whose walls scatter every phonon, it is 1.35 W/(m K), or 99% as much. That includes 1.1 W/(m K) of tunnelling, which was calculated again with the walls' scattering added to the modes' widths. Of the heat in those grains, tunnelling aside, half is carried below 43 cm⁻¹ and nine tenths below 113, and the lowest three branches carry 78%. With tunnelling, the conductivity within such a grain is 1.43 W/(m K) along a, 1.57 along b and 1.06 along c. Tunnelling isn't calculated again for the mean values without four-phonon scattering and with one isotope of each element, but is held at 1.1 W/(m K).", "By the fitted force constants, the lowest optical mode at Γ is 66 cm⁻¹, with 48% of its kinetic energy on Rb, 20% on N (14% on N1) and 16% on O (11% on O1); and the lowest mode of the waves that double the cell, at q = (1/2, 1/2, 1/2), is 49 cm⁻¹, with 34% of its kinetic energy on Rb, 26% on O (18% on O2), 18% on N (10% on N2) and 15% on P. A mode can be low because its atoms are heavy, so these shares needn't show which atom is held most loosely.", "At 600 K its phonons are strongly damped. Heat then also shifts their frequencies, which is left out, and can change the value by a third or more. The widths and the four-phonon share may be too high, and the conductivity too low, since the crystal has stiff bonds, with phonons up to 3563 cm⁻¹, and where such bonds swing, as in a molecular ion, this method can overstate four-phonon scattering. Hydrogen's zero-point motion is large, and its effect on the force constants is left out. In our test, r²SCAN gave LiH 1.5 times its measured conductivity, and NaH 3 times a pressed pellet's.", "A separate calculation of its harmonic spectrum, by frozen waves, found no imaginary mode at its own wavevectors."]}, "run_times": {"this_property": ["Drawing of randomly displaced supercells: 4 s on 4 vCPUs (AMD EPYC).", "r²SCAN+rVV10 single point, 74 runs: from 8 s (108 atoms, 2 k-points) to 26 s (180 atoms, 6 k-points) on 16 vCPUs (AMD EPYC), summing to 17 min.", "r²SCAN DFPT permittivity and Born charges with their ground state (36 atoms, 3×3×3 k-mesh, further k-points of its own for the field's response): 16 s on 16 vCPUs (AMD EPYC).", "phono3py and FourPhonon, phonon Boltzmann transport with three-phonon scattering and randomly sampled four-phonon processes, after a fit of force constants to given forces (36 atoms, 180 three-phonon q-points): 12 min on 16 vCPUs (AMD EPYC).", "Together these used 7.8 vCPU-hours."]}}